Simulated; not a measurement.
{"formula": "Ba3LaRu2O9", "space_group": "P6_3/mmc", "property": "orbital make-up of the electronic states", "method": {"name": "r²SCAN, with Löwdin's projections of the states", "program": "our DFT code", "known_error": "In our tests on 61 crystals, our DFT code and VASP agreed within 0.05 eV on a centre and 1 point on a share nine times in ten, but another choice of orbitals often changes a share by 10 to 60% of itself, and typically moves a centre by 0.1 eV, or by 0.3 for an early metal's d and 0.7 for a metal's p."}, "notes": ["Our DFT code projects the states on free atoms' orbitals, made orthogonal by Löwdin's method, and our own script averages over energy, so counts and shares are approximate.", "A shell's centre is the mean energy of the middle 80% of its filled states, over all its element's atoms, and its marks are the means around their 10% and 90% points. Its count includes its share of the bonds, so a formally empty shell has one too.", "What a shell has below the lowest energy that is counted, as in the 2s bands of N, O and F, is left out, so its count can be short.", "Energies are from the valence-band top, and states are counted down to −12 eV, or −17 for Ba 5p. A shell may have gaps between its marks, so its centre is a mean and needn't be a level. Weight in a distant band can pull a mark far out, and the centre too.", "The shares of the highest filled and the lowest empty state are means over any states that are degenerate with them. Those within 0.3 eV can differ, since a flatter band nearby can outweigh that state.", "The rest of the states lies in shells that aren't named, such as most elements' outer s, or in no orbital, as between the atoms. Most metals' empty p shells aren't projected on, so their neighbours' counts and shares take in part of that weight.", "The empty d shell of Ba is projected on for the shares, and not for the counts.", "The d shells of Ba and La are wide enough to take in part of the neighbours' states, so their weight in the filled states can be too high.", "The f shell of La is empty in the free atom, so its count is mixed in from other states, and its weight in the filled states depends much on the projection.", "These states are calculated without spin–orbit coupling, which would split Ba 5p.", "The remaining notes are on the crystal's structure and ground state.", "r²SCAN can choose the wrong magnetic order, or give one to a crystal that really has none."], "caution": "The crystal's structure or ground state is in some doubt; see the notes after the results.", "structure": {"cell": {"a": 5.959, "c": 15.134}, "sites": [["Ba", "2b", 0, 0, 0.25], ["Ba", "4f", "1/3", "2/3", 0.1121], ["La", "2a", 0, 0, 0], ["Ru", "4f", "1/3", "2/3", 0.6654], ["O", "6h", 0.5102, 0.0204, 0.25], ["O", "12k", 0.1777, 0.3554, 0.5965]], "relaxed_in": "r²SCAN", "starting_structure": "a calculated one from the Materials Project"}, "values": {"filled_shells": {"Ba 5p": {"electrons_per_atom": 5.9, "centre_eV": -12.3, "lower_mark_eV": -12.5, "upper_mark_eV": -11.6}, "La 5d": {"electrons_per_atom": 1.3, "centre_eV": -3.67, "lower_mark_eV": -5.9, "upper_mark_eV": -1.4}, "La 4f": {"electrons_per_atom": 0.3, "centre_eV": -2.76, "lower_mark_eV": -4.8, "upper_mark_eV": -1.0}, "Ru 4d": {"electrons_per_atom": 5.7, "centre_eV": -4.3, "lower_mark_eV": -6.3, "upper_mark_eV": -0.5}, "O 2p": {"electrons_per_atom": 4.9, "centre_eV": -3.27, "lower_mark_eV": -5.6, "upper_mark_eV": -1.6}}, "shares_within_0.3_eV_of_the_valence_band_top_percent": {"Ru 4d": 54, "O 2p": 37, "Ba 5d": 4, "La 5d": 2, "La 4f": 1, "the rest": 3}, "shares_within_0.3_eV_of_the_conduction_band_bottom_percent": {"Ru 4d": 68, "O 2p": 23, "La 5d": 4, "Ba 5d": 3, "La 4f": 1, "the rest": 2}, "shares_of_the_highest_filled_state_percent": {"O 2p": 47, "Ru 4d": 46, "Ba 5d": 4, "La 4f": 1, "the rest": 3}, "shares_of_the_lowest_empty_state_percent": {"Ru 4d": 71, "O 2p": 16, "La 5d": 9, "Ba 5d": 2, "the rest": 2}}, "ground_state": {"method": "r²SCAN", "program": "our DFT code", "energy_above_hull_meV_per_atom": 0, "magnetic_order": "antiferromagnetic"}, "notes_on_the_results": {"notes": ["The highest energy at which Ba 5p holds most of the states is −11.96 eV, and the next band begins 5.40 eV above that.", "The remaining notes are on the crystal's structure and ground state.", "Without a U, the gap in r²SCAN of a compound with moments on an open d shell can be several times too narrow.", "The ground state leaves out spin–orbit coupling, which is strong on Ru, and can change or remove the moments, and with them the order and any gap."]}, "run_times": {"this_property": ["Our DFT code, r²SCAN single point with density of states, 2 runs (60 atoms, 45 k-points, 240-point k-mesh for the density of states, spin-polarised): 7.0 to 9.3 min each on 16 vCPUs (AMD EPYC).", "Of these, the runs added for the analysis of the shells (methods run: r²SCAN) used 1.9 vCPU-hours.", "Of these, the runs added for the analysis of the band edges (methods run: r²SCAN) used 2.5 vCPU-hours.", "A calculation may also rest on runs that weren't added for it."]}}